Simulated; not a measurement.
{"formula": "K2PdSb2", "space_group": "Cmcm", "property": "electric field gradients and quadrupole couplings", "method": {"name": "r²SCAN+rVV10", "program": "dft", "known_error": "In our tests on 74 crystals, 83 quadrupole couplings of various elements lay typically 10% from the measured ones, and within 25% four times in five, though small ones can be far off."}, "notes": ["The gradients are for atoms at rest. Vzz is the tensor's principal value of largest size. A coupling is the size of eQVzz/h, for the isotope's tabulated quadrupole moment Q (Stone, IAEA, INDC(NDS)-0833, 2021). A site's number counts its element's sites in the structure's order.", "Spin–orbit coupling is left out, which can move the gradients at and beside Sb. In our tests it moved some heavy elements' by next to nothing, and Bi's in Bi₂Se₃ by over half.", "The remaining notes are on the crystal's structure and ground state.", "Without spin–orbit coupling, a narrow gap in r²SCAN+rVV10 of a compound of Sb, Te, Hg or Tl can be too wide as well as too narrow."], "values": {"sites": {"K1": {"Vzz_1e21_V_per_m2": 1.91, "asymmetry": 0.23, "isotope": "39K", "quadrupole_coupling_size_MHz": 2.79, "highest_NQR_line_MHz": 1.41}, "K2": {"Vzz_1e21_V_per_m2": 0.84, "asymmetry": 0.04, "isotope": "39K", "quadrupole_coupling_size_MHz": 1.23, "highest_NQR_line_MHz": 0.614}, "Pd": {"Vzz_1e21_V_per_m2": null}, "Sb": {"Vzz_1e21_V_per_m2": 22.7, "asymmetry": 0.05, "Vzz_axis": "at 73° to its shortest bond (to Pd)", "isotope": "121Sb", "quadrupole_coupling_size_MHz": 298, "highest_NQR_line_MHz": 89.4}}}, "structure": {"cell": {"a": 7.003, "b": 14.514, "c": 6.299}, "sites": [["K", "4c", 0, 0.1958, 0.25], ["K", "4c", 0, 0.5951, 0.25], ["Pd", "4a", 0, 0, 0], ["Sb", "8g", 0.2004, 0.8879, 0.25]], "relaxed_in": "r²SCAN+rVV10", "starting_structure": "a calculated one, made by putting other elements into a structure from the Materials Project or the Crystallography Open Database and relaxing it with the learned potential PET-OMat"}, "ground_state": {"method": "r²SCAN+rVV10", "program": "dft", "energy_above_hull_meV_per_atom": 0, "magnetic_order": "none"}, "notes_on_the_results": {"notes": ["In 10²¹ V/m², Vzz comes out as −3.01 (asymmetry 0.53) at Pd. That isn't given as a value, since it's what is left of large parts that cancel, on which our codes have disagreed.", "Among the atoms of Sb, Vzz lies along 2 different directions.", "By Löwdin's projections, Sb's p orbital along the axis of Vzz holds 1.08 electrons, and the two across it 1.39 each on average. These counts move charge from anions to cations, so they compare only between sites with like neighbours, and to about 0.03 electron. In our tests such counts followed large changes of a gradient, but not always those of about 10%."]}, "run_times": {"this_property": ["r²SCAN+rVV10 single point with electric field gradients (10 atoms, 128 k-points): 20 s on 4 vCPUs (AMD EPYC).", "r²SCAN+rVV10 single point (10 atoms, 128 k-points): 50 s on 4 vCPUs (Intel Xeon).", "Together these used 4.7 vCPU-minutes."]}}